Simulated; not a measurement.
{"formula": "CuNbF6", "space_group": "Fm-3m", "property": "lattice thermal conductivity", "of": {"temperature_K": 300}, "method": {"name": "harmonic phonons by finite displacements in r²SCAN", "program": "Our DFT code for the forces and phonopy 4.13 for the interpolation, with our own scripts for the force constants and sums", "known_error": "In our tests of r²SCAN, 11 of 136 crystals with a measured structure had an imaginary mode, and in 7 crystals whose lowest mode was at 20i to 73i cm⁻¹, VASP's lay within 9 cm⁻¹ of it."}, "notes": ["The remaining notes are on the crystal's structure and ground state.", "r²SCAN puts Cu's and Ag's filled d levels too high, so such a compound's gap is typically 1 to 2 eV too narrow, and can close."], "caution": "Some of these results are doubtful; see the notes after them.", "structure": {"cell": {"a": 8.13}, "sites": [["Cu", "4a", 0, 0, 0], ["Nb", "4b", 0.5, 0.5, 0.5], ["F", "24e", 0.2643, 0, 0]], "relaxed_in": "r²SCAN", "starting_structure": "a calculated one from the Open Quantum Materials Database"}, "values": {"conductivity_W_per_m_K": null}, "ground_state": {"method": "r²SCAN", "program": "our DFT code", "energy_above_hull_meV_per_atom": 46, "magnetic_order": "none"}, "notes_on_the_results": {"notes": ["No conductivity was calculated, since the Boltzmann equation needs every phonon to be real.", "There are imaginary modes at 3 of the 3 wavevectors that were calculated. The lowest calculated mode is 55i cm⁻¹ at Γ. It has 100% of its kinetic energy on F. F moves furthest. So the crystal would distort at 0 K, unless zero-point motion prevents it. Heat can make such a structure stable, which harmonic phonons can't show."]}, "run_times": {"this_property": ["Our DFT code, r²SCAN single point (8 atoms, 8×8×8 k-mesh): 8 s on 4 vCPUs (AMD EPYC).", "Our DFT code, r²SCAN single point, 11 runs: from 15 s (8 atoms, 8×8×8 k-mesh) to 39 s (16 atoms, 256 k-points) on 16 vCPUs (AMD EPYC), summing to 4.6 min.", "Our DFT code, r²SCAN DFPT permittivity and Born charges with their ground state (8 atoms, 7×7×7 k-mesh, further k-points of its own for the field's response): 8 s on 16 vCPUs (AMD EPYC).", "phonopy, phonon spectrum and thermal properties from given force constants (8 atoms): 3 s on 4 vCPUs (AMD EPYC).", "phonopy, phonon density of states from given force constants (8 atoms): 3 s on 4 vCPUs (AMD EPYC).", "Together these used 77 vCPU-minutes."]}}